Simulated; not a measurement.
{"formula": "GdNbO4", "space_group": "C2/c", "property": "surface energy and band edges", "of": {"face": "(0 1 0)", "termination": "2 O, with Gd at 0.89 Å beneath it as cut"}, "method": {"name": "r²SCAN on a slab, with HSE06 for the band edges that are marked so", "program": "dft", "known_error": "Magnets with a gap are untested, and on ten faces of other crystals ionisation energies were on average 0.8 eV too low in r²SCAN and 0.4 eV off in HSE06, and up to 1.7 and 1.1 too low."}, "notes": ["The slab was started in the crystal's magnetic order, and no other was tried at the face.", "The moments are sizes, for each element's outermost atoms, however deep those lie. Each is within a sphere whose radius is about 0.4 of its atom's shortest bond, so a change in that bond at the face changes the value by that alone.", "The cut breaks 14.6 Gd–O (2.41 Å) bonds per nm², for the two new faces together.", "The slab's atoms weren't shaken in DFT, so any distortion that orders the orbitals at the face may have been missed. In our tests with a U on six faces whose ions have a choice of orbitals, shaking lowered two surface energies, by 12 and 23%.", "The slab is bare and stoichiometric. A learned potential (PET-OMat, with Tb for Gd) chose its cut and starting positions, from which r²SCAN relaxed it, with its middle held. A reconstruction may have been missed.", "The remaining notes are on the crystal's structure and ground state.", "In a wide-gap oxide of Ti, V, Nb, Ta, Mo or W, the gap in r²SCAN is typically 0 to 15% below the measured edge of absorption, by our tests.", "r²SCAN can choose the wrong magnetic order, or give one to a crystal that really has none."], "structure": {"cell": {"a": 7.151, "b": 11.12, "c": 5.127, "beta": 131.62}, "sites": [["Gd", "4e", 0, 0.1286, 0.25], ["Nb", "4e", 0, 0.6072, 0.25], ["O", "8f", 0.1571, 0.2909, 0.6611], ["O", "8f", 0.2444, 0.4674, 0.1968]], "relaxed_in": "r²SCAN", "starting_structure": "a calculated one from the Materials Project", "slab": {"atoms": 36, "thickness_A": 16.7, "surface_cell": {"a": 5.13, "b": 5.36, "gamma": 94.0}}}, "values": {"surface_energy_J_per_m2": 0.79, "ionisation_energy_eV": 7.56, "electron_affinity_eV": 3.42, "ionisation_energy_hse06_eV": 8.3, "electron_affinity_hse06_eV": 3.06, "gap_at_face_eV": 4.14, "tensile_surface_stress_averaged_over_directions_N_per_m": 1.2, "outer_atoms_move_out_from_slab_middle_A": {"O": -0.04}, "moment_within_spheres_of_topmost_atoms_μB": {"Gd": 6.85}, "their_moment_within_spheres_in_the_crystal_μB": {"Gd": 6.88}}, "ground_state": {"method": "r²SCAN", "program": "dft", "energy_above_hull_meV_per_atom": 0, "magnetic_order": "antiferromagnetic"}, "run_times": {"this_property": ["The learned potential PET-OMat, first guess at the structure, which DFT may not use (12 atoms): 9 s on 4 vCPUs (Intel Xeon).", "The learned potential PET-OMat, screening and relaxations of candidate slabs, 3 runs (at most 96 atoms): from 64 s (1 face) to 5.2 min (14 faces) on 16 vCPUs (Intel Xeon), summing to 7.7 min.", "r²SCAN relaxation in a fixed cell, 6 runs (spin-polarised, cell with vacuum): from 2.7 min (24 atoms, 12 k-points, 6 steps) to 21 min (60 atoms, 9 k-points, 8 steps) on 16 vCPUs, summing to 55 min.", "r²SCAN single point, 8 runs (spin-polarised, cell with vacuum): from 32 s (24 atoms, 16 k-points) to 6.1 min (60 atoms, 16 k-points) on 16 vCPUs, summing to 18 min.", "r²SCAN single point, 4 runs (spin-polarised): from 69 s (12 atoms, 80 k-points) to 1.9 min (24 atoms, 9 k-points, cell with vacuum) on 4 vCPUs (Intel Xeon), summing to 6.3 min.", "r²SCAN single point with band energies, 3 runs (16 k-points, spin-polarised, cell with vacuum): from 1.9 min (36 atoms, bands at 38 k-points) to 19 min (60 atoms, bands at 29 k-points) on 16 vCPUs (AMD EPYC), summing to 27 min.", "r²SCAN single point with band energies, 2 runs (12 atoms, bands at 1 k-point, spin-polarised): 32 s (32 k-points) and 38 s (45 k-points) on 4 vCPUs (Intel Xeon).", "HSE06 single point with band energies (12 atoms, 32 k-points, bands at 5 k-points, spin-polarised): 72 s on 16 vCPUs (AMD EPYC).", "HSE06 single point, 3 runs (spin-polarised, cell with vacuum): from 4.2 min (24 atoms, 9 k-points) to 18 min (36 atoms, 6 k-points) on 16 vCPUs (AMD EPYC), summing to 30 min.", "Together these used 37 vCPU-hours.", "These runs were for 3 cuts of its faces together."]}}